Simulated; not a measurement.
{"formula": "ScMgZn", "space_group": "P-62m", "property": "orbital make-up of the electronic states", "method": {"name": "r²SCAN, with Löwdin's projections of the states", "program": "our DFT code", "known_error": "In our tests on 61 crystals, our DFT code and VASP agreed within 0.05 eV on a centre and 1 point on a share nine times in ten, but another choice of orbitals often changes a share by 10 to 60% of itself, and typically moves a centre by 0.1 eV, or by 0.3 for an early metal's d and 0.7 for a metal's p."}, "notes": ["Our DFT code projects the states on free atoms' orbitals, made orthogonal by Löwdin's method, and our own script averages over energy, so counts and shares are approximate.", "A shell's centre is the mean energy of the middle 80% of its filled states, over all its element's atoms, and its marks are the means around their 10% and 90% points. Its count includes its share of the bonds, so a formally empty shell has one too.", "In our tests against measurement (in arXiv:1505.05245 and arXiv:2007.11150), r²SCAN put the d states of Zn and Cd 1.6 to 3.2 eV too high.", "Energies are from the Fermi level, and states are counted down to −17 eV. A shell may have gaps between its marks, so its centre is a mean and needn't be a level. Weight in a distant band can pull a mark far out, and the centre too.", "Densities of states are of both spins, and are converged to about 5%, except beside narrow peaks and in dips. Those at the Fermi level are averaged over about 0.1 eV, so beside a steep edge they take in its tail.", "The rest of the states lies in shells that aren't named, such as most elements' outer s, or in no orbital, as between the atoms. Most metals' empty p shells aren't projected on, so their neighbours' counts and shares take in part of that weight.", "The d shell of Sc is wide enough to take in part of the neighbours' states, so its weight in the filled states and at the Fermi level can be too high."], "values": {"filled_shells": {"Sc 3d": {"electrons_per_atom": 2.1, "centre_eV": -1.18, "lower_mark_eV": -3.8, "upper_mark_eV": -0.2}, "Zn 3d": {"electrons_per_atom": 10.0, "centre_eV": -7.22, "lower_mark_eV": -7.5, "upper_mark_eV": -7.1}}, "states_at_the_fermi_level_per_eV_per_atom": 0.52, "mean_states_per_eV_per_atom_in_ranges_from_the_fermi_level": {"−1.5 to 0 eV": 0.63, "−0.3 to 0 eV": 0.68, "0 to 0.3 eV": 0.58, "0 to 1.5 eV": 0.75}, "shares_at_the_fermi_level_percent": {"Sc 3d": 68, "Zn 3d": 1, "the rest": 31}, "states_at_the_fermi_level_per_eV_per_atom_of_its_element": {"Sc 3d": 1.08, "Zn 3d": 0.009}}, "structure": {"cell": {"a": 7.521, "c": 3.625}, "sites": [["Sc", "3f", 0.4048, 0, 0], ["Mg", "3g", 0.7401, 0, 0.5], ["Zn", "1a", 0, 0, 0], ["Zn", "2d", "1/3", "2/3", 0.5]], "relaxed_in": "r²SCAN", "starting_structure": "a calculated one from the Alexandria database"}, "ground_state": {"method": "r²SCAN", "program": "our DFT code", "energy_above_hull_meV_per_atom": 26, "magnetic_order": "none"}, "notes_on_the_results": {"notes": ["Within 1.5 eV of the Fermi level the density of states, per eV and atom and averaged over about 0.1 eV, is highest (1.20) at the upper end of that range. Within 1.5 eV of the Fermi level it is lowest (0.37) at −1.30 eV.", "The remaining notes are on the crystal's structure and ground state.", "Another structure of this formula, one from Alexandria in space group P6_3/mmc, lies 20 meV per atom below the crystal."]}, "run_times": {"this_property": ["Our DFT code, r²SCAN single point with density of states (9 atoms, 360 k-points, 1,800-point k-mesh for the density of states): 24 s on 16 vCPUs (Intel Xeon)."]}}